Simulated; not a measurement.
{"material": "amorphous In₁₂Se₈₈", "family": "selector and phase-change alloys", "design": {"base": "Se", "second": "In", "second_percent": 12, "third": null, "third_percent": 0, "fourth": null, "fourth_percent": 0}, "nominal_atomic_percent": {"In": 12.0, "Se": 88.0}, "method": "One cell of this glass. A learned potential (a NEP) made a melt of about 100 atoms at 1400 K. The DFT code then cooled it on r²SCAN+rVV10's own forces, from 1200 to 300 K at 14 K/ps under 0.3 GPa, at Γ, with large-core PAW datasets, a cutoff of 300 eV, a smearing of 0.15 eV, steps of 10 fs and a loose convergence of the electrons. It then relaxed the atoms and the volume at 0 K, with its usual datasets. One cell's values scatter about the glass's. The load was chosen to bring six trial glasses near their measured densities when a learned potential cooled them. So fast a quench leaves more disorder than a real glass has, and the composition may really crystallise or unmix. The DFT code calculated the cells in r²SCAN+rVV10 at Γ, without spin. A cell counts as relaxed if no force is over 0.15 eV/Å. A learned potential proposes how the ions follow a strain or a field, and directions in which it slides are pinned. That can leave one cell's modulus a fifth too high. The moduli are Voigt's averages, an upper bound. Neighbours are counted within 0.4 Å of the sum of their covalent radii but not across four-membered rings, and their means are over the atoms. The mean bond length averages each kind of bond's median. The formation energy is from the elements' crystals, in the same build and at the same cutoff but on their own k-meshes, with no correction. The electrons' responses are plain r²SCAN's. ε∞ and the Born charges are by perturbation theory, on a shifted 2×2×2 mesh. The spectrum is the DFT code's, of independent electrons on a 2×2×2 mesh, with the empty bands raised by HSE06's shift. Tauc's line is fitted where α is 100,000 to 400,000 per cm. The index is at 1550 nm, from that spectrum alone. The index leaves out the defects' absorption, below the Tauc gap or under 0.25 eV in r²SCAN. From that cut up to the foot of the range of Tauc's fit, or to 0.2 eV above the cut if that is higher, ε₂ is capped by a curve of Tauc's form, (1 − cut/E)², which is scaled to meet the spectrum there, so that ε₂ falls to zero with no step. That shape is a choice. The cut, and the share of ε₂ that the cap keeps, are the whole glass's. A nearly gapless cell's index can be a fifth from the others'.", "check_against_measurements": "None of these values has been checked against measurements.", "atoms_in_the_cell": {"In": 12, "Se": 88}, "density_g_per_cm3": 4.425, "youngs_modulus_gpa": null, "mean_coordination": 2.36, "mean_bond_length_angstrom": 2.467, "formation_energy_ev_per_atom": -0.097, "static_dielectric_constant": 10.494, "refractive_index": 2.613, "tauc_gap_ev": 1.511, "bulk_modulus_gpa": null, "shear_modulus_gpa": null, "electronic_dielectric_constant": 6.963, "hse06_gap_between_levels_at_gamma_ev": 1.741, "failures": [], "structure_relaxed_by_dft": {"cubic_cell_side_angstrom": 14.62, "positions_angstrom": {"In": [[11.671, 11.769, 2.847], [2.685, 0.312, 5.151], [10.681, 14.52, 6.026], [3.715, 5.652, 10.76], [0.112, 9.967, 4.008], [4.753, 4.23, 6.989], [10.871, 3.23, 4.657], [7.364, 3.732, 4.329], [5.647, 7.009, 2.164], [14.132, 13.085, 6.312], [9.26, 5.404, 1.971], [10.742, 10.888, 6.292]], "Se": [[1.791, 1.17, 2.896], [1.954, 6.011, 5.15], [12.294, 9.64, 14.054], [10.194, 6.35, 6.085], [4.435, 7.956, 13.697], [7.629, 6.35, 3.8], [8.107, 11.457, 8.44], [13.393, 9.844, 8.337], [12.43, 9.131, 5.26], [1.024, 1.725, 10.264], [2.33, 6.914, 7.256], [4.456, 1.08, 8.731], [13.814, 9.705, 12.327], [5.226, 2.501, 3.49], [3.993, 8.754, 3.158], [1.488, 12.644, 12.799], [6.299, 10.812, 1.588], [1.647, 8.029, 0.897], [2.247, 5.859, 1.589], [6.727, 8.292, 13.21], [11.473, 5.319, 7.788], [10.331, 9.648, 10.789], [10.931, 1.982, 9.485], [7.155, 5.939, 9.369], [4.845, 1.577, 6.4], [8.446, 12.928, 11.683], [6.163, 1.451, 0.079], [12.183, 1.435, 1.533], [1.909, 9.743, 5.865], [1.363, 1.991, 12.566], [4.727, 11.222, 9.997], [9.201, 2.862, 2.651], [11.408, 0.037, 10.688], [4.058, 12.817, 4.539], [2.433, 11.358, 1.503], [10.317, 0.005, 1.356], [14.088, 12.517, 3.758], [4.46, 11.594, 7.786], [6.392, 0.765, 2.35], [7.467, 8.694, 0.82], [14.217, 8.473, 1.972], [0.947, 12.869, 0.485], [4.839, 3.445, 11.526], [4.105, 5.233, 4.561], [7.018, 10.791, 3.719], [8.436, 0.897, 6.814], [5.849, 2.912, 9.475], [9.784, 12.547, 4.496], [5.339, 12.707, 13.386], [10.107, 10.023, 13.037], [12.53, 1.4, 5.155], [3.237, 9.8, 12.895], [13.627, 6.194, 7.521], [12.31, 3.535, 10.611], [2.61, 4.805, 8.4], [9.942, 14.576, 12.503], [10.908, 7.355, 10.523], [4.073, 12.969, 2.202], [11.156, 6.461, 0.642], [2.257, 8.784, 10.95], [7.542, 4.982, 14.334], [6.574, 6.095, 7.12], [12.459, 2.16, 13.923], [0.747, 4.448, 0.491], [14.19, 0.674, 13.291], [8.013, 2.57, 13.985], [0.825, 10.913, 7.592], [10.804, 5.135, 13.356], [5.319, 5.012, 0.501], [7.045, 14.093, 10.284], [11.557, 5.706, 4.252], [13.962, 7.789, 9.235], [5.441, 9.253, 4.891], [9.357, 6.204, 11.824], [5.574, 7.422, 10.306], [11.285, 12.638, 0.503], [1.571, 6.692, 11.768], [11.929, 12.829, 7.701], [14.107, 11.979, 11.785], [1.134, 0.187, 7.185], [8.975, 9.461, 7.45], [8.86, 3.236, 6.539], [4.812, 13.43, 11.366], [14.41, 3.594, 9.56], [0.931, 3.153, 3.894], [6.643, 12.325, 6.891], [13.99, 3.893, 2.362], [11.331, 9.187, 3.135]]}}, "notes_on_the_results": {"why_null": "Values of youngs_modulus_gpa, bulk_modulus_gpa and shear_modulus_gpa that aren't known to be sound are left out."}, "run_times": ["melt and quench on a learned NEP in LAMMPS, and an anneal on PET-MAD-S 1.6, of which only 4 hot melts are used here, 6 runs (100 atoms): 1,015 to 1,211 s each on 4 vCPUs (AMD EPYC).", "r²SCAN+rVV10 dynamics in the DFT code, for one of a quench's four stages, 16 runs (100 atoms): 167 to 252 s each on one H100.", "r²SCAN+rVV10 relaxation, 4 runs (100 atoms): 157 to 282 s each on 8 vCPUs (AMD EPYC, Intel Xeon).", "r²SCAN optical spectrum and HSE06 levels in the DFT code, 4 runs (100 atoms): 115 to 415 s each on 16 vCPUs (AMD EPYC, Intel Xeon).", "r²SCAN+rVV10 elastic constants in the DFT code, with the ions' moves proposed by the learned potential PET-MAD-S 1.6, 4 runs (100 atoms): 204 to 325 s each on 16 vCPUs (AMD EPYC, Intel Xeon).", "r²SCAN response to a field in the DFT code, 3 runs (100 atoms): 20 to 25 s each on one H100.", "r²SCAN+rVV10 force constants in the DFT code, along moves proposed by the learned potential PET-MAD-S 1.6, 3 runs (100 atoms): 130 to 229 s each on 16 vCPUs (AMD EPYC, Intel Xeon)."]}